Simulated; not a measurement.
{"formula": "Ag3CdF6", "space_group": "P2_1/c", "property": "magnetic ground state among collinear orders", "method": {"name": "r²SCAN", "program": "dft", "known_error": "On insulators without a U in our tests, it told rightly whether a magnet has a net moment or is an antiferromagnet in 124 of 135, missed measured ordered moments by 0.4 μB on average, and gave an order to 9 of 22 that really have none. Its competing phases and elements may have used any of our builds. Put on one zero, their energies agreed within 0.13 meV per atom in nine of ten, but about one magnetic run in fifty ended in another state."}, "notes": ["The moments are spins alone, and a site's is that within a sphere whose radius is about 0.4 of its atom's shortest bond.", "A label such as Ag1 counts that element's sites, in the structure's order."], "caution": "Some of these results are doubtful; see the notes after them.", "structure": {"cell": {"a": 5.601, "b": 5.944, "c": 10.552, "beta": 122.89}, "sites": [["Ag", "2a", 0, 0, 0], ["Ag", "4e", 0.224, 0.0683, 0.7486], ["Cd", "2d", 0.5, 0, 0.5], ["F", "4e", 0.1059, 0.2048, 0.4277], ["F", "4e", 0.2264, 0.6903, 0.4247], ["F", "4e", 0.4018, 0.0623, 0.2727]], "relaxed_in": "r²SCAN", "starting_structure": "a calculated one from the Alexandria database"}, "values": {"magnetic_order": "antiferromagnetic", "kind_of_order_is_decided_in_this_method": true, "net_moment_μB_per_formula_unit": 0.0, "site_moments_μB": {"Ag1": [0.51, -0.51], "Ag2": [0.03, -0.03], "F1": [0.09, -0.09], "F2": [0.08, -0.08]}, "list_of_orders": [{"order": "the ground state's order (spins opposed in none of the Ag1–Ag1 pairs at 5.60 Å, all at 5.94 Å and half at 6.00 Å)", "energy_meV_per_magnetic_atom": -3.1}, {"order": "spins opposed in all of the Ag1–Ag1 pairs at 5.60 Å, all at 5.94 Å and half at 6.00 Å", "energy_meV_per_magnetic_atom": -1.9}, {"order": "parallel spins", "energy_meV_per_magnetic_atom": 0}, {"order": "spins opposed in none of the Ag1–Ag1 pairs at 5.60 Å, none at 5.94 Å and half at 6.00 Å", "energy_meV_per_magnetic_atom": 0.9}]}, "ground_state": {"method": "r²SCAN", "program": "dft", "energy_above_hull_meV_per_atom": 37}, "notes_on_the_results": {"notes": ["By their coarse meshes of k-points, the list's energies can be several meV off.", "Spins are parallel out to 5.60 Å, and opposed in all of the Ag1–Ag1 pairs at 5.94 Å and in half at 6.00 Å. The spins form (010) layers 3.0 Å apart, two up and two down.", "This is the lowest state found from nine collinear starts. The list's distances and energies, per magnetic atom, are from rougher runs with fewer k-points, on the structure relaxed from parallel spins. With the full k-points, and relaxed only where that promised a gain, this state lies 3.1 meV per magnetic atom below parallel spins. Relaxing this order promised next to no gain, so its structure is the one to which the parallel start relaxed. The list leaves out further states, from +1.5 up. The atoms that count as magnetic here are 1/3 of the Ag.", "Without a U, the gap in r²SCAN of a compound with moments on an open d shell can be several times too narrow."]}}